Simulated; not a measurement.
{"formula": "RbPtPb2", "space_group": "Cmcm", "property": "orbital make-up of the electronic states", "method": {"name": "r²SCAN, with Löwdin's projections of the states", "program": "our DFT code", "known_error": "In our tests on 61 crystals, our DFT code and VASP agreed within 0.05 eV on a centre and 1 point on a share nine times in ten, but another choice of orbitals often changes a share by 10 to 60% of itself, and typically moves a centre by 0.1 eV, or by 0.3 for an early metal's d and 0.7 for a metal's p."}, "notes": ["Our DFT code projects the states on free atoms' orbitals, made orthogonal by Löwdin's method, and our own script averages over energy, so counts and shares are approximate.", "A shell's centre is the mean energy of the middle 80% of its filled states, over all its element's atoms, and its marks are the means around their 10% and 90% points. Its count includes its share of the bonds, so a formally empty shell has one too.", "Energies are from the Fermi level, and states are counted down to −12 eV, or −17 for Rb 4p, Pb 6s and Pb 6p. A shell may have gaps between its marks, so its centre is a mean and needn't be a level. Weight in a distant band can pull a mark far out, and the centre too.", "Densities of states are of both spins, and are converged to about 5%, except beside narrow peaks and in dips. Those at the Fermi level are averaged over about 0.1 eV, so beside a steep edge they take in its tail.", "The empty d shell of Rb isn't projected on, though those of Ca, Sr and Ba are. So the other atoms' figures take in part of that weight, and can read up to about a fifth higher than they would beside one of those three.", "The rest of the states lies in shells that aren't named, such as most elements' outer s, or in no orbital, as between the atoms. Most metals' empty p shells aren't projected on, so their neighbours' counts and shares take in part of that weight.", "These states are calculated without spin–orbit coupling, which would split Pb 6p, Pt 5d and Rb 4p."], "structure": {"cell": {"a": 4.505, "b": 13.303, "c": 8.131}, "sites": [["Rb", "4c", 0, 0.0447, 0.25], ["Pt", "4c", 0, 0.7747, 0.25], ["Pb", "8f", 0, 0.3348, 0.051]], "relaxed_in": "r²SCAN", "starting_structure": "a calculated one from the Alexandria database"}, "values": {"filled_shells": {"Rb 4p": {"electrons_per_atom": 6.0, "centre_eV": -12.27, "lower_mark_eV": -12.4, "upper_mark_eV": -12.1}, "Pt 5d": {"electrons_per_atom": 9.1, "centre_eV": -2.77, "lower_mark_eV": -3.9, "upper_mark_eV": -1.6}, "Pb 6s": {"electrons_per_atom": 1.7, "centre_eV": -8.33, "lower_mark_eV": -10.2, "upper_mark_eV": -3.3}, "Pb 6p": {"electrons_per_atom": 2.5, "centre_eV": -2.36, "lower_mark_eV": -6.5, "upper_mark_eV": -0.4}}, "states_at_the_fermi_level_per_eV_per_atom": 0.41, "mean_states_per_eV_per_atom_in_ranges_from_the_fermi_level": {"−1.5 to 0 eV": 0.54, "−0.3 to 0 eV": 0.42, "0 to 0.3 eV": 0.38, "0 to 1.5 eV": 0.32}, "shares_at_the_fermi_level_percent": {"Pb 6p": 66, "Pt 5d": 19, "Pb 6s": 5, "the rest": 10}, "states_at_the_fermi_level_per_eV_per_atom_of_its_element": {"Pt 5d": 0.31, "Pb 6s": 0.042, "Pb 6p": 0.53}}, "ground_state": {"method": "r²SCAN", "program": "our DFT code", "energy_above_hull_meV_per_atom": 0, "magnetic_order": "none"}, "notes_on_the_results": {"notes": ["Within 1.5 eV of the Fermi level the density of states, per eV and atom and averaged over about 0.1 eV, is highest (0.70) at −0.65 eV. It stays above half of that from −1.48 to +0.23 eV. Within 1.5 eV of the Fermi level it is lowest (0.27) at +0.45 eV."]}, "run_times": {"this_property": ["Our DFT code, r²SCAN single point with density of states (8 atoms, 320 k-points, 1,800-point k-mesh for the density of states): 18 s on 16 vCPUs (AMD EPYC)."]}}